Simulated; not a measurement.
{"formula": "ZnAl3", "space_group": "Cmmm", "property": "electric field gradients and quadrupole couplings", "method": {"name": "r²SCAN", "program": "dft", "known_error": "In our tests on 74 crystals, 83 quadrupole couplings of various elements lay typically 10% from the measured ones, and within 25% four times in five, though small ones can be far off."}, "notes": ["The gradients are for atoms at rest. Vzz is the tensor's principal value of largest size. A coupling is the size of eQVzz/h, for the isotope's tabulated quadrupole moment Q (Stone, IAEA, INDC(NDS)-0833, 2021). A site's number counts its element's sites in the structure's order."], "caution": "Some of these results are doubtful; see the notes after them.", "values": {"sites": {"Zn": {"Vzz_1e21_V_per_m2": 1.25, "asymmetry": 0.15, "isotope": "67Zn", "quadrupole_coupling_size_MHz": 3.68, "highest_NQR_line_MHz": 1.1}, "Al1": {"Vzz_1e21_V_per_m2": 0.49, "asymmetry": 0.32, "Vzz_axis": "along a (towards a neighbouring Zn)", "isotope": "27Al", "quadrupole_coupling_size_MHz": 1.74, "highest_NQR_line_MHz": 0.511}, "Al2": {"Vzz_1e21_V_per_m2": 0.66, "asymmetry": 0.88, "Vzz_axis": "at 30° to its shortest bond (to Zn)", "isotope": "27Al", "quadrupole_coupling_size_MHz": 2.33, "highest_NQR_line_MHz": 0.628}}}, "structure": {"cell": {"a": 5.604, "b": 7.879, "c": 2.832}, "sites": [["Zn", "2a", 0, 0, 0], ["Al", "2b", 0.5, 0, 0], ["Al", "4f", 0.25, 0.25, 0.5]], "relaxed_in": "r²SCAN", "starting_structure": "a calculated one from the Alexandria database"}, "ground_state": {"method": "r²SCAN", "program": "dft", "energy_above_hull_meV_per_atom": 29, "magnetic_order": "none"}, "notes_on_the_results": {"notes": ["By Löwdin's projections, Al1's p orbital along the axis of Vzz holds 0.81 electrons, and the two across it 0.69 each on average; Al2's p orbital along the axis of Vzz holds 0.90 electrons, and the two across it 0.72 each on average. These counts move charge from anions to cations, so they compare only between sites with like neighbours, and to about 0.03 electron. In our tests an imbalance of under 0.2 electron followed the gradient poorly.", "At Zn, a coarser mesh of k-points may change the gradient by up to a quarter, or by 0.04 × 10²¹ V/m² where it is small.", "Where the asymmetry is near 1, Vzz's sign and axis say little.", "The remaining notes are on the crystal's structure and ground state.", "Another structure of this formula, one from Alexandria in space group R-3m, lies 10 meV per atom below the crystal."]}, "run_times": {"this_property": ["r²SCAN single point with electric field gradients, 2 runs (4 atoms): 8 s (6,624 k-points) and 17 s (16,000 k-points) on 16 vCPUs (AMD EPYC).", "r²SCAN single point (4 atoms, 3,264 k-points): 15 s on 4 vCPUs (Intel Xeon).", "Together these used 7.7 vCPU-minutes."]}}